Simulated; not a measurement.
{"formula": "SrV6O11", "space_group": "P6_3/mmc", "property": "surface energy and work function", "of": {"face": "(1 0 -1 0)", "terminations": ["2 O (out of SrVO4), with 4 V at 0.78 Å, SrVO4 at 1.60 Å and O at 1.78 Å beneath it as cut", "SrVO2 (out of SrVO4), with O at 0.16 Å beneath it as cut"]}, "method": {"name": "r²SCAN on a slab", "program": "dft", "known_error": "In our r²SCAN tests on four faces of Fe and Ni, work functions were 0.25 to 1.0 eV too low, and Fe's mean surface energy matched measurement; other magnets' are untested."}, "notes": ["Those differ slightly, which adds to the error of any difference between the runs, and can by itself fail a check.", "The slab was started in the crystal's magnetic order, and no other was tried at the face.", "The surface stress is rough: in our test on one face of a metal, it went from 0.8 to 1.9 N/m with the mesh and the thickness.", "The moments are sizes, for each element's outermost atoms, however deep those lie. Each is within a sphere whose radius is about 0.4 of its atom's shortest bond, so a change in that bond at the face changes the value by that alone.", "The cut shares one plane's atoms unevenly between the two sides, and a face that ends in a whole plane can have very different values.", "The cut breaks 15.9 V–O (1.83 to 2.02 Å) and 7.9 Sr–O (2.73 to 2.90 Å) bonds per nm², for the two new faces together.", "The slab's two sides differ, so its energy and stress are their means, and any pair of numbers is in the order of the terminations.", "The slab's atoms weren't shaken in DFT, so any distortion that orders the orbitals at the face may have been missed. In our tests with a U on six faces whose ions have a choice of orbitals, shaking lowered two surface energies, by 12 and 23%.", "The slab is bare and stoichiometric. A learned potential (PET-OMat) chose its cut and starting positions, from which r²SCAN relaxed it, with its middle held. A reconstruction may have been missed, and no other thickness was tried.", "The remaining notes are on the crystal's structure and ground state.", "Without a U, r²SCAN can turn an insulating oxide or halide with moments into a metal.", "r²SCAN can give a metal moments that are too large, or that the real one lacks, and can choose the wrong order."], "caution": "Some of these results are doubtful; see the notes after them.", "values": {"mean_surface_energy_J_per_m2": 1.57, "work_function_eV": [4.14, 3.56], "mean_tensile_surface_stress_averaged_over_directions_N_per_m": 2.0, "outer_atoms_move_out_from_slab_middle_A": [{"O": 0.06}, {"Sr": -0.32, "V": -0.14, "O": -0.16}], "moment_within_spheres_of_topmost_atoms_μB": [{"V": 1.29}, {"V": 1.27}], "their_moment_within_spheres_in_the_crystal_μB": [{"V": 1.27}, {"V": 1.32}]}, "structure": {"cell": {"a": 5.785, "c": 13.053}, "sites": [["Sr", "2c", "1/3", "2/3", 0.25], ["V", "2d", "1/3", "2/3", 0.75], ["V", "4e", 0, 0, 0.1475], ["V", "6g", 0.5, 0, 0], ["O", "4f", "1/3", "2/3", 0.5864], ["O", "6h", 0.8495, 0.699, 0.25], ["O", "12k", 0.1721, 0.3442, 0.0811]], "relaxed_in": "r²SCAN", "starting_structure": "a measured one from the Crystallography Open Database", "slab": {"atoms": 108, "thickness_A": 15.0, "surface_cell": {"a": 5.79, "b": 13.05, "gamma": 90.0}}}, "ground_state": {"method": "r²SCAN", "program": "dft", "energy_above_hull_meV_per_atom": 0, "magnetic_order": "ferromagnetic"}, "notes_on_the_results": {"notes": ["Relaxing moves O atoms by up to 1.8 Å, so the values are of a face that has rearranged, and may no longer end as it was cut.", "In r²SCAN+U (U = 1 eV on V) the crystal has a gap of 0.38 eV. Here it's relaxed and cut without the U, which our slabs keep only for closed shells, or for magnets with a clear gap. The slab's d or f electrons may still have settled in other orbitals than the crystal's, which isn't checked directly.", "Another cut of this face gives 1.59 J/m², as the mean of its two sides.", "The remaining notes are on the crystal's structure and ground state.", "The crystal's relaxation began in space group P6_3mc with 36 atoms in the primitive cell, and ended within 0.03 Å of the higher symmetry of space group P6_3/mmc.", "Learned potentials relaxed some other structures of this formula and put them higher, and DFT didn't calculate them, so one may still be lower.", "The V ions lie on a symmetry axis and, by a rough count from the net moment, may have their d level partly filled, and no run started from a Jahn–Teller distortion that alternates from ion to ion. So r²SCAN could have missed a gap that needs such a distortion, or an order of the orbitals or charges."]}, "run_times": {"this_property": ["The learned potential PET-OMat, first guess at the structure, which DFT may not use (36 atoms): 9 s on 4 vCPUs (Intel Xeon).", "The learned potential PET-OMat, screening and relaxations of candidate slabs, 6 runs: from 8 s (at most 96 atoms) to 6.8 min (at most 163 atoms, 7 faces) on 16 vCPUs (AMD EPYC), summing to 16 min.", "r²SCAN relaxation in a fixed cell, 3 runs (spin-polarised, cell with vacuum): from 77 s (36 atoms, 49 k-points, 8 steps) to 20 min (108 atoms, 21 k-points, 14 steps) on 16 vCPUs (AMD EPYC), summing to 34 min.", "r²SCAN single point, 3 runs (36 atoms, spin-polarised): from 73 s (100 k-points, cell with vacuum) to 6.0 min (650 k-points) on 16 vCPUs (AMD EPYC), summing to 8.4 min.", "r²SCAN single point, 3 runs (108 atoms, spin-polarised, cell with vacuum): from 6.9 min to 12 min (both of those: 50 k-points) on 32 vCPUs (AMD EPYC), summing to 27 min.", "r²SCAN relaxation in a fixed cell, unfinished, 2 runs (108 atoms, 21 k-points, spin-polarised, cell with vacuum): 8.3 h each on 16 vCPUs (AMD EPYC).", "r²SCAN relaxation in a fixed cell (108 atoms, 21 k-points, spin-polarised, cell with vacuum, 16 steps): 8.1 h on 16 vCPUs (AMD EPYC).", "r²SCAN single point (36 atoms, 560 k-points, spin-polarised): 48 min on 16 vCPUs (AMD EPYC).", "Together these used 440 vCPU-hours.", "These runs were for 6 cuts of its faces together."]}}